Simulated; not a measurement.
{"formula": "C24H22K2O12P4", "space_group": "P-1", "property": "spin–orbit splittings at the band edges", "method": {"name": "r²SCAN with spin–orbit coupling", "program": "dft", "known_error": "In our tests on 11 semiconductors with no atom heavier than tellurium, r²SCAN's split-off energies were typically 5% under the measured ones (in Carrier and Wei, arXiv:cond-mat/0403409), while its gaps are usually too narrow, and its spin splittings have had only one test against measurement (Sakano et al., arXiv:1205.3005)."}, "notes": ["The bands, and so the gap, were made self-consistent with spin–orbit coupling, with no atom moved.", "The crystal has an inversion, which with time reversal keeps every level twofold, so no band's spins are split.", "Coordinates of k are in the reciprocal axes of the conventional cell.", "The remaining notes are on the crystal's structure and ground state.", "The gap in r²SCAN+rVV10 is typically 20 to 30% too narrow, by our tests."], "structure": {"cell": {"a": 5.765, "b": 7.653, "c": 14.987, "alpha": 78.55, "beta": 88.96, "gamma": 86.38}, "sites": [["K", "2i", 0.2286, 0.2968, 0.0004], ["H", "2i", 0.0023, 0.0421, 0.6868], ["H", "2i", 0.0699, 0.9092, 0.1183], ["H", "2i", 0.0961, 0.5081, 0.7635], ["H", "2i", 0.1228, 0.1171, 0.5281], ["H", "2i", 0.2369, 0.5879, 0.6084], ["H", "2i", 0.2192, 0.1736, 0.4026], ["H", "2i", 0.3488, 0.6494, 0.4846], ["H", "2i", 0.3377, 0.2409, 0.2445], ["H", "2i", 0.4313, 0.5778, 0.8812], ["H", "2i", 0.4506, 0.0525, 0.8787], ["H", "2i", 0.4888, 0.7266, 0.3283], ["C", "2i", 0.0029, 0.5254, 0.291], ["C", "2i", 0.0436, 0.5232, 0.4525], ["C", "2i", 0.0771, 0.5194, 0.6202], ["C", "2i", 0.1729, 0.9947, 0.6668], ["C", "2i", 0.2082, 0.6137, 0.2711], ["C", "2i", 0.2489, 0.6125, 0.4315], ["C", "2i", 0.2427, 0.0365, 0.5764], ["C", "2i", 0.33, 0.657, 0.3425], ["C", "2i", 0.3216, 0.8934, 0.7323], ["C", "2i", 0.3905, 0.1245, 0.385], ["C", "2i", 0.458, 0.1647, 0.2945], ["C", "2i", 0.4624, 0.9776, 0.5482], ["P", "2i", 0.2354, 0.8415, 0.8494], ["P", "2i", 0.3101, 0.6696, 0.1556], ["O", "2i", -0.0106, 0.9083, 0.8611], ["O", "2i", 0.1085, 0.7892, 0.0999], ["O", "2i", 0.2599, 0.6347, 0.8836], ["O", "2i", 0.34, 0.5032, 0.1147], ["O", "2i", 0.4194, 0.916, 0.9046], ["O", "2i", 0.4695, 0.2326, 0.8464]], "relaxed_in": "r²SCAN+rVV10", "starting_structure": "a measured one from the Crystallography Open Database"}, "values": {"r²SCAN_gap_without_the_coupling_eV": 3.26, "r²SCAN_gap_with_the_coupling_eV": 3.26, "valence_top_at": "zone-boundary point k = (0.5, 0.5, 0)", "conduction_bottom_at": "zone-boundary point k = (0.5, 0, 0.5)", "valence_spin_splitting_meV": 0, "valence_spin_splitting_coefficient_α_eV_Å": 0, "conduction_spin_splitting_meV": 0, "conduction_spin_splitting_coefficient_α_eV_Å": 0}, "ground_state": {"method": "r²SCAN+rVV10", "program": "dft", "energy_above_hull_meV_per_atom": 110, "magnetic_order": "none"}, "notes_on_the_results": {"notes": ["Without the coupling, neither edge is a threefold level that lies clear of the other bands, so no split-off energy is given."]}, "run_times": {"this_property": ["r²SCAN single point, 2 runs (64 atoms): 11 s (18 k-points) and 28 s (64 k-points) on 16 vCPUs (AMD EPYC).", "r²SCAN single point with band energies, 2 runs (64 atoms, 18 k-points): 25 s (bands at 46 k-points) and 35 s (bands at 70 k-points) on 16 vCPUs (AMD EPYC).", "r²SCAN+SOC single point with band energies (64 atoms, 18 k-points, with a search for the band edges over many further k-points): 52 s on 16 vCPUs (AMD EPYC).", "Together these used 40 vCPU-minutes."]}}